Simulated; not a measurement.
{"formula": "AgPtO2", "space_group": "P2/m", "property": "point defect", "of": {"defect": "S on O's site", "site": ["O", "2n", 0.4119, 0.5, 0.769]}, "method": {"name": "r²SCAN supercell at one k-point, searched from several starting structures in PBEsol, corrected for its size, and set against HSE06's band edges", "program": "VASP 6.6.1, with our DFT code for the band edges and the permittivity, and pydefect 0.10.1 for the correction"}, "notes": ["An electron that might trap itself beside it wasn't sought. Only the nearest neighbours are listed, so longer bonds may be left out.", "The remaining notes are on the crystal's structure and ground state.", "r²SCAN puts Cu's and Ag's filled d levels too high, so such a compound's gap is typically 0.8 to 1.5 eV too narrow, and can close."], "caution": "Some of these results are doubtful; see the notes after them.", "values": {"host_band_gap_eV": 1.66, "stable_charges": [0], "transition_levels": [], "formation_energy_with_fermi_level_at_valence_band_top_eV": {"0": 3.5}, "formation_energy_with_fermi_level_in_mid_gap_eV": 3.5, "growth_for_these_energies": {"chemical_potentials_from_elements_at_0_K_eV": {"S": -3.76, "O": -0.86}, "in_equilibrium_with": ["the phases into which the crystal would decompose, in its place", "elemental Ag", "solid AgPt₃O₆ from Alexandria", "solid PtAg₇ from Alexandria", "solid Ag₃SO₄ from our own calculations"]}}, "structure": {"cell": {"a": 6.244, "b": 3.091, "c": 6.358, "beta": 117.71}, "sites": [["Ag", "1a", 0, 0, 0], ["Ag", "1c", 0, 0, 0.5], ["Pt", "1d", 0.5, 0, 0], ["Pt", "1h", 0.5, 0.5, 0.5], ["O", "2m", 0.2666, 0, 0.3667], ["O", "2n", 0.4119, 0.5, 0.769]], "relaxed_in": "r²SCAN", "starting_structure": "a calculated one from the Materials Project"}, "ground_state": {"method": "r²SCAN", "program": "our DFT code", "energy_above_hull_meV_per_atom": 23, "magnetic_order": "none"}, "notes_on_the_results": {"notes": ["Charges from +2 to −2 were calculated, in a supercell of 72 atoms whose images lie 10.8 Å apart. There, at one mean-value k-point, away from Γ, VASP relaxed 16 defect structures with PBEsol, and then, with r²SCAN, the best at each charge that the defect held. A relaxation stops, often at its first step in the second functional, once it is predicted to gain under 4 meV more in the first or 8 meV in the second, and that gain is counted. One that runs out of steps may have up to 50 meV left. The size correction (after Kumagai and Oba) uses a static permittivity of 12.5 to 16.0 by axis. Of two sites it is on the one that is lowest at a charge of 0, by 0.24 eV in PBEsol. Its other charges were started only there, and on another site its levels may differ.", "Aligned by the mean electrostatic potential, HSE06's valence-band top lies 0.74 eV below r²SCAN's, and its conduction-band bottom 0.33 eV above r²SCAN's, whose gap is 0.59 eV with the supercell's settings. These values leave out spin–orbit coupling, which hardly changes the ground state's gap. Unless it is said below, a deep level stays put while those edges move, so its depth changes by that edge's shift.", "The defect is neutral at every Fermi level, with no level in the gap.", "At a charge of 0, it has 3 Pt at 2.21 to 2.25 Å, where O had 3 Pt at 2.02 Å, and lies 0.4 Å off the site.", "By these energies the crystal can't form from O₂ at 1000 K and 1 bar (−1.10 eV for O), so, of the growths that its competing phases allow, the one that needs the least of that gas is taken, whether or not it is the best. These energies put the crystal 23 meV per atom above its competing phases of other formulas, which is within the functional's error, so it is taken as level with them, which narrows the chemical potentials' range or fixes them.", "The remaining notes are on the crystal's structure and ground state.", "Learned potentials relaxed some other structures of this formula and put them higher, and DFT didn't calculate them, so one may still be lower."], "on_the_method": {"known_error": "This sort of defect wasn't checked systematically, but donors' levels deeper than 0.1 eV were 0.4 eV from measured ones on average, and anion vacancies' 0.6 eV; formation energies were 0.5 eV off for Schottky and Frenkel pairs, nearly all in halides, and a like calculation of neutral oxygen vacancies was 0.8 eV off."}}, "run_times": {"this_property": ["Our DFT code, r²SCAN single point (8 atoms, 96 k-points): 9 s on 4 vCPUs (Intel Xeon Platinum 8488C).", "Our DFT code, HSE06 single point with band energies (8 atoms, 150 k-points, bands at 5 k-points): 88 s on 16 vCPUs (AMD EPYC).", "Our DFT code, r²SCAN single point with band energies (8 atoms, 192 k-points, bands at 4 k-points): 9 s on 4 vCPUs (Intel Xeon).", "Our DFT code, r²SCAN DFPT Γ-point phonons, permittivity and Born charges with their ground state (8 atoms, 200 k-points, further k-points of its own for the field's response): 5 s on one H100 GPU.", "pydefect, finite-size charge corrections, 12 runs: 2 s each on 4 vCPUs (AMD EPYC), summing to 24 s.", "Its runs, timed or not, include those on the perfect crystal, and any on an element, but not those behind its hull of competing phases."]}}